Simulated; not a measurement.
{"formula": "Ca11AlBi9", "space_group": "Iba2", "property": "Bader charges", "method": {"name": "r²SCAN+rVV10, with Bader's analysis of the density", "program": "our DFT code", "known_error": "In our tests on over 100 crystals, our DFT code's and VASP's mean charges of an element differed by 0.01 e in the median, and by about 0.3 e at most, in perchlorates, where our DFT code's match a calculation with all the electrons."}, "notes": ["Sites are numbered by element in the order of the structure's list, and are given only where an element's atoms differ by 0.05 e or more.", "A Bader charge is not an oxidation state: in a salt it's usually smaller, and in an alloy it also counts how the atoms share the space.", "Our own script averages the atoms' charges, and gives any maximum of the density on a bond between two like atoms of a non-metal or metalloid to those atoms.", "The values leave out spin–orbit coupling.", "The remaining notes are on the crystal's structure and ground state.", "The ground state's band edges weren't searched for again with spin–orbit coupling, so its gap with that may be too wide. The ground state's two gaps alone don't show whether spin–orbit coupling has inverted the bands.", "Without spin–orbit coupling, the gap in r²SCAN+rVV10 of a compound of Pb, Bi or Po can be far wider than the real one, as it is in PbTe and Bi₂Te₃.", "With spin–orbit coupling a gap in r²SCAN+rVV10 is usually too narrow, unless the bands are inverted, so it needn't be nearer the real one than the gap without."], "structure": {"cell": {"a": 11.984, "b": 12.677, "c": 17.09}, "sites": [["Ca", "4a", 0, 0, 0], ["Ca", "8c", 0.0724, 0.2765, 0.02], ["Ca", "8c", 0.0912, 0.2717, 0.3403], ["Ca", "8c", 0.1593, 0.1734, 0.681], ["Ca", "8c", 0.1812, 0.4479, 0.5535], ["Ca", "8c", 0.1816, 0.4432, 0.8069], ["Al", "4a", 0, 0, 0.2843], ["Bi", "4b", 0, 0.5, 0.4289], ["Bi", "8c", 0.0378, 0.386, 0.1829], ["Bi", "8c", 0.1317, 0.1143, 0.177], ["Bi", "8c", 0.1458, 0.1369, 0.8682], ["Bi", "8c", 0.1766, 0.178, 0.4993]], "relaxed_in": "r²SCAN+rVV10", "starting_structure": "a guess, made by putting other elements into another crystal's structure, and relaxing or resizing it with learned potentials"}, "values": {"mean_charges_e": {"Ca": 1.38, "Al": 1.02, "Bi": -1.8}, "charges_of_unlike_sites_e": {"Bi1": -2.03, "Bi2": -1.46, "Bi3": -1.86, "Bi4": -1.79, "Bi5": -1.97}, "mean_basin_volumes_Å3": {"Ca": 15.9, "Al": 16.1, "Bi": 50.9}}, "ground_state": {"method": "r²SCAN+rVV10", "program": "our DFT code", "energy_above_hull_meV_per_atom": 0, "magnetic_order": "none"}, "run_times": {"this_property": ["Our DFT code, r²SCAN+rVV10 single point with Bader charges (42 atoms, 45 k-points): 3.1 min on 16 vCPUs (Intel Xeon)."]}}